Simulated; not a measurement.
{"material": "amorphous Ti₀.₆Si₀.₄O₂ on InGaAs₂", "family": "amorphous insulators on silicon, germanium and other cubic channels", "design": {"channel": "InGaAs2", "host": "Ti", "guest": "Si", "share": 0.4, "nitrogen": 0}, "what": "one cell of amorphous Ti₀.₆Si₀.₄O₂", "formula": "Ti21O70Si14", "method": "Quenched from the melt with the learned potential PET-MAD, which also gave the vibrations, and relaxed with its cell in r²SCAN (our DFT code). The gap with vibrations is from one snapshot, so its difference from the gap at rest is noisy. A gap is at Γ. It passes over one filled level for every 20 anions, and up to as many empty ones that are spread over fewer than ten atoms. The optical permittivity is from r²SCAN in VASP.", "check_against_measurements": {"summary": "This method failed its check, against internal photoemission from one group on 12 channels and photoemission from seven groups on silicon. Between channels, a change in the insulator's conduction edge over the channel's valence edge was 0.68 eV off (root mean square), where 0.5 was allowed and predicting no change gives 0.70. A change of insulator was 0.69 eV off for electrons, against 0.64, and 0.87 for holes, against 0.92. Without silica, both were about twice as far off as predicting no change. Against internal photoemission, the conduction edges of insulators other than silica lay 0.5 eV too low on silicon, on average, and 0.5 eV too high on germanium. Barriers for holes were 0.7 eV too high on average, and Al₂O₃'s and HfO₂'s on silicon 0.9 to 2.3 eV too high. Nine of the alloy channels weren't compared, SiGe among them. The channel's gap, which the barrier for electrons subtracts, is unchecked, as are the density, the permittivity and the bonds.", "properties": {}}, "caveats": ["By our own rule, a cell is partly crystallised if its cations' strongest Bragg peak is over half a perfect crystal's. Glassy ones have 0.15 to 0.4 of it, and some lie between.", "The hybrid's gaps of these glasses can miss those of real films by about 2 eV either way. Silica's is 9.9 eV against a measured 8.9 (Afanas'ev and Stesmans, 2000)."], "quench_ps": 14.1, "partly_crystallised": false, "density_g_cm3": 2.758, "optical_permittivity_zz": 3.28, "gap_ev": {"r2scan": 3.515, "hse06": 4.74, "dielectric_dependent_pbe0": 6.063, "dielectric_dependent_pbe0_with_vibrations": 5.854}, "cations": {"Si": {"anions_around": 4.0, "median_bond_angstrom": 1.619}, "Ti": {"anions_around": 5.238, "median_bond_angstrom": 1.877}}, "largest_force_left_ev_angstrom": 0.049, "structure_from_learned_potential": {"lattice_angstrom": [[11.477, 0.0, 0.0], [0.0, 11.477, 0.0], [0.0, 0.0, 11.477]], "sites_fractional": [["O", 0.5189, 0.1211, 0.7808], ["Si", 0.1261, 0.178, 0.8295], ["Ti", 0.0734, 0.6518, 0.7422], ["O", 0.7675, 0.7134, 0.2879], ["Si", 0.5562, 0.1951, 0.6669], ["O", 0.6134, 0.0326, 0.1405], ["O", 0.4685, 0.883, 0.8702], ["Si", 0.8697, 0.1717, 0.3284], ["O", 0.8112, 0.4037, 0.8222], ["O", 0.411, 0.0657, 0.2207], ["Ti", 0.1691, 0.3508, 0.0658], ["O", 0.5785, 0.4916, 0.9316], ["O", 0.4692, 0.8098, 0.5129], ["Ti", 0.4114, 0.0264, 0.8422], ["O", 0.4383, 0.5037, 0.1524], ["O", 0.8313, 0.3443, 0.5983], ["O", 0.9025, 0.2391, 0.9758], ["O", 0.2181, 0.4775, 0.9662], ["O", 0.0399, 0.7373, 0.61], ["Ti", 0.2554, 0.6267, 0.9585], ["O", 0.0042, 0.1551, 0.3629], ["O", 0.3729, 0.9773, 0.6739], ["Ti", 0.1702, 0.6568, 0.2104], ["O", 0.8044, 0.0403, 0.949], ["O", 0.5302, 0.6403, 0.3459], ["O", 0.4162, 0.3454, 0.3522], ["O", 0.018, 0.0889, 0.8535], ["Ti", 0.6739, 0.5851, 0.3172], ["O", 0.5413, 0.2855, 0.0883], ["O", 0.6242, 0.4274, 0.2721], ["O", 0.1828, 0.8071, 0.2545], ["Ti", 0.4566, 0.6858, 0.1903], ["Ti", 0.8576, 0.3864, 0.9731], ["Ti", 0.8734, 0.4093, 0.4613], ["O", 0.0998, 0.6697, 0.0497], ["O", 0.7798, 0.8661, 0.1219], ["O", 0.3133, 0.3024, 0.1306], ["O", 0.1525, 0.9234, 0.6433], ["Ti", 0.6867, 0.7515, 0.0618], ["O", 0.6425, 0.295, 0.7088], ["Ti", 0.9001, 0.747, 0.2139], ["O", 0.8398, 0.1221, 0.2], ["O", 0.9633, 0.6419, 0.8591], ["O", 0.5469, 0.8134, 0.1239], ["O", 0.0956, 0.2641, 0.7229], ["O", 0.3127, 0.6886, 0.105], ["Ti", 0.763, 0.0244, 0.1032], ["Si", 0.5582, 0.3538, 0.3732], ["O", 0.1145, 0.5079, 0.6948], ["O", 0.8651, 0.6712, 0.065], ["Ti", 0.3293, 0.1969, 0.475], ["Si", 0.887, 0.1321, 0.8835], ["O", 0.182, 0.4741, 0.1916], ["O", 0.8402, 0.3085, 0.3445], ["Ti", 0.4243, 0.1828, 0.1087], ["Ti", 0.5908, 0.4399, 0.0829], ["O", 0.5681, 0.4198, 0.4972], ["Si", 0.503, 0.5607, 0.8328], ["O", 0.2349, 0.0844, 0.7931], ["O", 0.0895, 0.2516, 0.1697], ["Ti", 0.5023, 0.9445, 0.5638], ["Ti", 0.1272, 0.378, 0.6112], ["O", 0.5597, 0.673, 0.7647], ["O", 0.3912, 0.5789, 0.5357], ["O", 0.7469, 0.4123, 0.0766], ["Ti", 0.5079, 0.9464, 0.2431], ["Si", 0.1243, 0.8273, 0.5423], ["O", 0.7825, 0.5325, 0.425], ["O", 0.447, 0.2526, 0.6], ["Si", 0.2405, 0.0285, 0.6584], ["O", 0.6245, 0.6128, 0.138], ["O", 0.1917, 0.7013, 0.826], ["Ti", 0.3295, 0.4433, 0.2454], ["Si", 0.6515, 0.1023, 0.4337], ["O", 0.3899, 0.1013, 0.9796], ["Si", 0.9789, 0.6164, 0.9966], ["Si", 0.7817, 0.3078, 0.7231], ["Si", 0.0961, 0.9113, 0.2938], ["O", 0.7902, 0.0984, 0.4211], ["O", 0.6703, 0.7927, 0.9116], ["O", 0.4172, 0.8157, 0.2887], ["O", 0.6014, 0.2188, 0.3744], ["Si", 0.1189, 0.1689, 0.2801], ["O", 0.3067, 0.603, 0.311], ["O", 0.016, 0.6516, 0.2627], ["Ti", 0.4301, 0.4349, 0.5861], ["O", 0.4012, 0.6226, 0.9048], ["O", 0.2169, 0.1333, 0.5707], ["O", 0.4603, 0.4674, 0.7358], ["O", 0.0734, 0.9004, 0.4335], ["Si", 0.5747, 0.8088, 0.8046], ["O", 0.227, 0.2212, 0.3531], ["O", 0.5959, 0.888, 0.6891], ["O", 0.2762, 0.3706, 0.5556], ["O", 0.1642, 0.2488, 0.9425], ["O", 0.0304, 0.4093, 0.4892], ["O", 0.2402, 0.7602, 0.4972], ["O", 0.4064, 0.0646, 0.4707], ["Ti", 0.3737, 0.6993, 0.4392], ["O", 0.8285, 0.1807, 0.7647], ["O", 0.6173, 0.1004, 0.5744], ["O", 0.5931, 0.9802, 0.3881], ["O", 0.9704, 0.8884, 0.2342], ["O", 0.984, 0.4744, 0.0168], ["O", 0.1496, 0.0332, 0.2485]]}, "structure_after_r2scan": {"lattice_angstrom": [[11.749, 0.291, -0.203], [0.291, 11.241, 0.229], [-0.203, 0.229, 11.497]], "sites_fractional": [["O", 0.5182, 0.1059, 0.7784], ["Si", 0.1293, 0.1645, 0.8447], ["Ti", 0.0769, 0.651, 0.7265], ["O", 0.7661, 0.6908, 0.2393], ["Si", 0.5617, 0.1825, 0.6681], ["O", 0.5865, 0.0535, 0.133], ["O", 0.4647, 0.8707, 0.8788], ["Si", 0.8617, 0.1703, 0.339], ["O", 0.7916, 0.4061, 0.8345], ["O", 0.4026, 0.0685, 0.2296], ["Ti", 0.1849, 0.344, 0.0643], ["O", 0.5768, 0.4726, 0.9317], ["O", 0.4741, 0.8054, 0.5149], ["Ti", 0.4104, 0.0197, 0.8447], ["O", 0.439, 0.5017, 0.1479], ["O", 0.8258, 0.3591, 0.6151], ["O", 0.9136, 0.2495, 0.9872], ["O", 0.2127, 0.4728, 0.9569], ["O", 0.0495, 0.7376, 0.5885], ["Ti", 0.2542, 0.6223, 0.9455], ["O", 0.9984, 0.1577, 0.3522], ["O", 0.3683, 0.9655, 0.6788], ["Ti", 0.1759, 0.6616, 0.1926], ["O", 0.8076, 0.0544, 0.968], ["O", 0.5373, 0.6445, 0.3415], ["O", 0.4181, 0.3439, 0.363], ["O", 0.0248, 0.0821, 0.8812], ["Ti", 0.6738, 0.5787, 0.3118], ["O", 0.5474, 0.2851, 0.0933], ["O", 0.6201, 0.4236, 0.2791], ["O", 0.1808, 0.8128, 0.2386], ["Ti", 0.4477, 0.6831, 0.1849], ["Ti", 0.8541, 0.399, 0.982], ["Ti", 0.8708, 0.4103, 0.4758], ["O", 0.1074, 0.6758, 0.0305], ["O", 0.7574, 0.8859, 0.1425], ["O", 0.3251, 0.2989, 0.1352], ["O", 0.1498, 0.9293, 0.6288], ["Ti", 0.6742, 0.7594, 0.0856], ["O", 0.6471, 0.2773, 0.7126], ["Ti", 0.9047, 0.7538, 0.1976], ["O", 0.8133, 0.1352, 0.2116], ["O", 0.9692, 0.6616, 0.8381], ["O", 0.5367, 0.8244, 0.1321], ["O", 0.0962, 0.2546, 0.7351], ["O", 0.3132, 0.6941, 0.0891], ["Ti", 0.7418, 0.0426, 0.1101], ["Si", 0.5592, 0.3487, 0.3816], ["O", 0.1148, 0.4983, 0.6922], ["O", 0.8842, 0.7141, 0.0437], ["Ti", 0.3277, 0.2005, 0.4771], ["Si", 0.8971, 0.1373, 0.9042], ["O", 0.1941, 0.4811, 0.1829], ["O", 0.8286, 0.307, 0.3688], ["Ti", 0.4468, 0.1674, 0.1072], ["Ti", 0.5932, 0.4363, 0.0865], ["O", 0.5715, 0.414, 0.5028], ["Si", 0.5021, 0.5493, 0.8318], ["O", 0.2318, 0.0655, 0.8006], ["O", 0.0901, 0.271, 0.1691], ["Ti", 0.4971, 0.9393, 0.5747], ["Ti", 0.1325, 0.3642, 0.6164], ["O", 0.5628, 0.6643, 0.7775], ["O", 0.3905, 0.5753, 0.5201], ["O", 0.7503, 0.4215, 0.0899], ["Ti", 0.5011, 0.9453, 0.2526], ["Si", 0.1283, 0.8339, 0.5279], ["O", 0.7826, 0.5425, 0.4267], ["O", 0.4537, 0.2467, 0.5969], ["Si", 0.2388, 0.0248, 0.6619], ["O", 0.603, 0.6147, 0.1294], ["O", 0.1948, 0.6985, 0.8073], ["Ti", 0.3376, 0.4402, 0.2398], ["Si", 0.658, 0.0887, 0.44], ["O", 0.3966, 0.1004, 0.977], ["Si", 0.983, 0.6381, 0.9776], ["Si", 0.7783, 0.3089, 0.7354], ["Si", 0.0919, 0.9174, 0.2764], ["O", 0.7951, 0.0854, 0.432], ["O", 0.6674, 0.7876, 0.9286], ["O", 0.4089, 0.8209, 0.2888], ["O", 0.6045, 0.2108, 0.3788], ["Si", 0.1129, 0.1764, 0.2776], ["O", 0.3188, 0.6119, 0.2958], ["O", 0.0236, 0.6564, 0.2435], ["Ti", 0.431, 0.4302, 0.5816], ["O", 0.3963, 0.6066, 0.8968], ["O", 0.2242, 0.1441, 0.5816], ["O", 0.4636, 0.4626, 0.7301], ["O", 0.0708, 0.9058, 0.4155], ["Si", 0.5747, 0.7997, 0.8183], ["O", 0.2188, 0.2188, 0.3578], ["O", 0.5923, 0.8809, 0.7018], ["O", 0.2772, 0.3687, 0.5568], ["O", 0.1794, 0.2322, 0.9526], ["O", 0.0259, 0.3943, 0.4985], ["O", 0.2471, 0.7725, 0.4873], ["O", 0.4065, 0.0607, 0.4775], ["Ti", 0.3776, 0.7097, 0.4305], ["O", 0.8442, 0.1842, 0.7779], ["O", 0.6206, 0.0846, 0.5783], ["O", 0.5994, 0.9732, 0.3867], ["O", 0.968, 0.8984, 0.2152], ["O", 0.9713, 0.4964, 0.0062], ["O", 0.1426, 0.0422, 0.2356]]}, "run_times": ["r²SCAN and HSE06 on the channel's crystal in our DFT code (8 atoms): 279 s on 16 vCPUs (AMD EPYC).", "melt, quench and vibrations of the glass with PET-MAD, 6 runs (105 atoms): 3,016 to 3,149 s each on 4 vCPUs (AMD EPYC).", "r²SCAN relaxation of the glass in our DFT code, 6 runs (105 atoms): 225 to 812 s each on 16 vCPUs (AMD EPYC, Intel Xeon).", "levels of the glass in our DFT code, once with HSE06 and twice with dielectric-dependent PBE0, 6 runs (105 atoms): 251 to 456 s each on 16 vCPUs (AMD EPYC, Intel Xeon).", "melt and quench of the insulator on the channel with PET-MAD, 10 runs (250 atoms): 1,207 to 1,949 s each on 16 vCPUs (AMD EPYC).", "r²SCAN relaxation of the stack in our DFT code, 10 runs (250 atoms): 204 to 811 s each on 16 vCPUs (AMD EPYC, Intel Xeon)."]}